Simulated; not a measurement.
{"formula": "CePO4", "space_group": "P2_1/c", "property": "relaxed structure and ground state", "method": {"name": "PBE+D3", "program": "dft", "in_general": "The crystal is relaxed with density functional theory in a plane-wave PAW code, using PBE+D3, with spin. That is PBE, a GGA functional, with the D3(BJ) correction for dispersion forces. DFT starts from a learned potential's guess (PET-MAD or PET-OMat) where that lies near the starting structure, and from the starting structure too where the guess goes far. A few collinear magnetic orders are tried wherever a moment survives, and the relaxation keeps the starting symmetry unless such an order lowers it. All this is at 0 K, for perfectly ordered crystals, without zero-point energy, spin–orbit coupling or a Hubbard U."}, "notes": ["Ce's 4f electrons are in the valence. Functionals often place such levels poorly, and we haven't tested PBE+D3 on them."], "caution": "Some of these results are doubtful; see the notes after them.", "values": {"volume_Å3_per_atom": 12.6, "density_g_per_cm3": 5.16, "formation_energy_eV_per_atom": -2.963, "band_gap_eV": 0.21, "least_direct_gap_eV": 0.21, "magnetic_order": "ferromagnetic", "net_spin_moment_μB_per_formula_unit": 1.0, "largest_atomic_spin_moment_μB": 0.94}, "structure": {"cell": {"a": 6.475, "b": 7.043, "c": 8.219, "beta": 126.21}, "sites": [["Ce", "4e", 0.1837, 0.1586, 0.2842], ["P", "4e", 0.3081, 0.6628, 0.1955], ["O", "4e", 0.1161, 0.6676, 0.6172], ["O", "4e", 0.1918, 0.5056, 0.2507], ["O", "4e", 0.3339, 0.605, 0.026], ["O", "4e", 0.4149, 0.213, 0.1264]], "relaxed_in": "PBE+D3", "starting_structure": "a measured one from the Crystallography Open Database", "before_relaxation": {"space_group": "P2_1/c", "cell": {"a": 6.465, "b": 7.016, "c": 8.215, "beta": 126.52}, "sites": [["Ce", "4e", 0.1817, 0.1591, 0.2818], ["P", "4e", 0.3077, 0.6635, 0.1953], ["O", "4e", 0.1171, 0.668, 0.6189], ["O", "4e", 0.195, 0.5055, 0.2492], ["O", "4e", 0.3297, 0.6054, 0.0255], ["O", "4e", 0.416, 0.2164, 0.1268]]}}, "measured": ["Measured at an unlisted temperature: a = 6.465 Å, b = 7.016 Å, c = 8.215 Å and β = 126.52° (Ni et al., American Mineralogist 80, 21, 1995; COD 9001648). The relaxed volume is 1.0% larger. In the measured cell, the relaxed fractional coordinates put every atom within 0.03 Å of its measured place."], "notes_on_the_results": {"notes": ["Relaxed CePO₄: space group P2_1/c, 24 atoms in the primitive cell, 12.60 Å³ per atom, 5.16 g/cm³", "Neighbours: Ce has 9 O at 2.45 to 2.79 Å [1 more O at 3.23 Å]. P has 4 O (1 at 1.54, 2 at 1.55 and 1 at 1.56 Å). O1 has 1 P at 1.56 Å and 3 Ce (1 at 2.58, 1 at 2.66 and 1 at 2.79 Å). O2 has 1 P at 1.55 Å and 2 Ce at 2.46 and 2.52 Å. O3 has 1 P at 1.55 Å and 2 Ce at 2.46 and 2.56 Å. O4 has 1 P at 1.54 Å and 2 Ce at 2.45 and 2.52 Å.", "Formation energy: −2.963 eV per atom, from fcc Ce (space group Fm-3m), black P (space group Cmce; measured enthalpies usually start from red P or else from white P, which lies higher) and O₂ molecules.", "Magnetism: undecided, since the lowest states are too close to rank with confidence. One has opposed spins and no net moment, and the results here are for another, which is ferromagnetic, with a net moment of 1.00 μB per formula unit (μ₀M = 0.154 T). The moments within atomic spheres, whose radii are about 0.4 of each atom's shortest bond and so grow with it, are Ce 0.94 μB.", "This is the lowest state found from 16 collinear starts. On the structure relaxed from parallel spins, rougher runs with fewer k-points give the states these energies in meV per Ce, by the share of Ce–Ce pairs that are opposed: parallel, 0; none at 4.10 Å, all at 4.15 Å, none at 4.31 Å, all at 5.39 Å and all at 5.94 Å, +0.4; none at 4.10 Å, none at 4.15 Å, all at 4.31 Å, none at 5.39 Å and none at 5.94 Å, +0.6; none at 4.10 Å, all at 4.15 Å, all at 4.31 Å, all at 5.39 Å and all at 5.94 Å, +0.6; all at 4.10 Å, none at 4.15 Å, none at 4.31 Å, all at 5.39 Å and none at 5.94 Å, +1.8. The gap depends on the order: in PBE+D3 and on the same k-points, the other state, with opposed spins and no net moment, has a gap that is 0.07 eV wider. The list leaves out further states, from +0.8 up.", "Band gap (PBE+D3): 0.21 eV, direct, at the zone-boundary point k = (0.5, 0, 0). Both edges belong to the majority spin. Here k is in the reciprocal axes of the conventional cell."]}, "run_times": {"this_calculation": ["The learned potential PET-MAD, first guess at the structure, which DFT may not use (24 atoms): 14 s on 4 vCPUs (AMD EPYC).", "PBE+D3 single point, 7 runs (24 atoms): from 7 s (40 k-points, light settings) to 2.0 min (40 k-points, spin-polarised, light settings) on 4 vCPUs, summing to 7.1 min.", "PBE+D3 single point, 15 runs (spin-polarised): from 25 s (48 atoms, 24 k-points, light settings) to 2.2 min (24 atoms, 40 k-points, light settings) on 16 vCPUs, summing to 15 min.", "PBE+D3 relaxation (24 atoms, 60 k-points, spin-polarised, 8 steps): 2.6 min on 16 vCPUs (Intel Xeon).", "PBE+D3 single point with band energies, 2 runs (24 atoms, 126 k-points, spin-polarised): 69 s (bands at 25 k-points) and 2.2 min (bands at 162 k-points) on 16 vCPUs (Intel Xeon).", "s-dftd3, D3 dispersion energies at several volumes (24 atoms): 1 s on 4 vCPUs (Intel Xeon).", "Together these used 6.0 vCPU-hours."]}}